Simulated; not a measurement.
{"formula": "BaLa2Ru", "space_group": "R-3m", "property": "plasma frequency and Fermi velocity", "method": {"name": "r²SCAN", "program": "The DFT code and BoltzTraP2 26.3.1", "known_error": "In our tests on 28 metals, its plasma frequencies missed the measured ones by 13% in the median and were mostly too high, most of all in the magnets Fe and FeSn, at 1.7 and 2.6 times the measured."}, "notes": ["BoltzTraP2 interpolated the bands from 1500 irreducible k-points. The sums over the Fermi surface are at 300 K, without spin–orbit coupling. The plasma frequency is Drude's, unscreened. All electrons are taken to have one mean free path λ, which isn't calculated. Correlations that make electrons heavier are left out.", "These are the figures of the magnetic order that is given, and can change much with that order."], "values": {"plasma_frequency_eV": 2.0, "rms_fermi_velocity_1e5_m_per_s": 3.08, "resistivity_times_mean_free_path_1e-16_ohm_m2": 40.8, "lowest_plasma_frequency_eV": 1.91, "highest_plasma_frequency_eV": 2.15, "resistivity_times_mean_free_path_along_best_axis_1e-16_ohm_m2": 33.0, "resistivity_times_mean_free_path_along_worst_axis_1e-16_ohm_m2": 46.3}, "structure": {"cell": {"a": 4.229, "c": 30.843}, "sites": [["Ba", "3a", 0, 0, 0], ["La", "6c", 0, 0, 0.214], ["Ru", "3b", 0, 0, 0.5]], "relaxed_in": "r²SCAN", "starting_structure": "a calculated one from the Alexandria database"}, "ground_state": {"method": "r²SCAN", "program": "dft", "energy_above_hull_meV_per_atom": null, "magnetic_order": "antiferromagnetic"}, "notes_on_the_results": {"notes": ["The plasma frequency is 1.91 eV in the ab plane and 2.15 along c, with a root mean square of 2.00. On their own k-mesh, these sums have 0.64 states per eV and atom at the Fermi level.", "The resistivity times λ is 46.3 × 10⁻¹⁶ Ω m² in the ab plane and 33.0 along c, with a harmonic mean of 40.8.", "The remaining notes are on the crystal's structure and ground state.", "Each spin is spread over several atoms or lies between them. The spin density's absolute value adds up to 0.91 μB per formula unit, and the moments within atomic spheres, without their signs, to 0.15. The state that counts as parallel spins has a net moment of 0.19 μB per formula unit, though part of that state's own spin density is opposed, so that its absolute value adds up to 0.78. DFT often gives a metal weak moments that the real one lacks, so this one's may not be real."]}, "run_times": {"this_property": ["r²SCAN single point with band energies, 5 runs (8 atoms, 968 k-points, spin-polarised): from 6.5 min (bands at 320 k-points) to 10 min (bands at 32 k-points) on 4 vCPUs (Intel Xeon), summing to 42 min.", "r²SCAN single point with band energies, 3 runs (8 atoms, 968 k-points, spin-polarised): from 3.5 min (bands at 564 k-points) to 9.4 min (bands at 750 k-points) on 16 vCPUs (Intel Xeon), summing to 17 min.", "BoltzTraP2, band interpolation and Boltzmann transport, 4 runs (8 atoms, 14 bands): from 4 s (32 irreducible k-points) to 18 s (1,500 irreducible k-points) on 4 vCPUs, summing to 37 s.", "Together these used 7.3 vCPU-hours."]}}